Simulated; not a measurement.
{"material": "amorphous Ta₈₉Al₁₁ oxide", "family": "optical oxide films and glasses", "design": {"base": "Ta", "second": "Al", "second_percent": 11, "third": null, "third_percent": 0, "fourth": null, "fourth_percent": 0}, "nominal_atomic_percent": {"Al": 3.24, "O": 70.5, "Ta": 26.25}, "method": "One cell of this glass, which learned potentials quenched from the melt and DFT then relaxed. One cell's values scatter about the glass's. Springs kept the hot anions from pairing. So fast a quench leaves more disorder than a real glass has, and the composition may really crystallise or unmix. VASP then calculated the cells in r²SCAN+rVV10 at one k-point, without spin. A cell counts as relaxed if no force is over 0.15 eV/Å. A learned potential proposes how the ions follow a strain or a field, and directions in which it slides are pinned. That can leave one cell's modulus a fifth too high. The moduli are Voigt's averages, an upper bound. Neighbours are counted within 1.32 times the cation's usual distance to its three nearest anions, and their means are over the cations. The mean bond length averages each kind of bond's median. The formation energy is from the elements' crystals and molecules, whose runs had their own cutoff and k-meshes, with no correction. The electrons' responses are plain r²SCAN's. The spectrum is of independent electrons on a finer mesh, with the empty bands raised by HSE06's shift. Tauc's line is fitted where α is 30,000 to 200,000 per cm, and no gap is given where it ends well below the cells' lowest transitions. The index is at 633 nm, from ε∞ in a finite field, with that spectrum's dispersion.", "check_against_measurements": {"summary": "Against measurements on dense films and bulk glasses of oxides and oxynitrides, this method's mean error, and its root-mean-square error in a change, were: density 1% low and 5% (45 cases); Young's modulus 18% low and 21% (29 cases); index 1% high and 3% (34 cases); dielectric constant κ 3% low and 37% (76 cases); Tauc gap 13% low and 23% (31 cases, and 1 with no value). Over amorphous materials of all sorts, they were 1% high and 2% for 50 bond lengths, and 1% high and 13% for 53 coordination numbers. No formation energy or thermal conductivity was compared.", "properties": {"density": {"bar": "met", "least_change_taken_as_resolved": "12%"}, "Young's modulus": {"bar": "missed, with an error in a change of 21% (23% among films), against a bar of 11% and 64% for predicting no change", "least_change_taken_as_resolved": "26%"}, "refractive index": {"bar": "missed, with an error in a change of 4.1% among films, against a bar of 3.5% and 19% for predicting no change", "least_change_taken_as_resolved": "7%"}, "dielectric constant κ": {"bar": "missed, with an error in a change of 37% (45% among films), against a bar of 15% and 90% for predicting no change", "least_change_taken_as_resolved": "57%"}, "Tauc gap": {"bar": "missed, with an error in a change of 23%, against a bar of 9% and 39% for predicting no change", "least_change_taken_as_resolved": "26%"}, "mean bond length": {"bar": "missed, with an error in a change of 2.7% among films, against a bar of 2% and 22% for predicting no change", "least_change_taken_as_resolved": "4%"}, "mean coordination number": {"bar": "missed, with an error in a change of 13% (15% among films), against a bar of 10% and 69% for predicting no change", "least_change_taken_as_resolved": "17%"}}}, "atoms_in_the_cell": {"Al": 3, "O": 72, "Ta": 27}, "density_g_per_cm3": 7.436, "youngs_modulus_gpa": 114.577, "mean_coordination": 5.667, "mean_bond_length_angstrom": 1.96, "formation_energy_ev_per_atom": -3.068, "bulk_modulus_gpa": 87.451, "shear_modulus_gpa": 44.699, "failures": [], "structure_from_the_learned_potential": {"cubic_cell_side_angstrom": 11.163, "positions_angstrom": {"Al": [[6.538, 1.857, 9.817], [7.593, 7.303, 3.568], [9.653, 3.495, 8.517]], "O": [[7.249, 8.312, 4.947], [6.095, 10.447, 1.599], [11.08, 8.398, 10.343], [3.266, 3.467, 7.346], [9.304, 9.682, 3.553], [3.59, 9.809, 2.928], [0.417, 5.584, 10.972], [3.451, 10.483, 0.184], [5.304, 7.935, 10.825], [6.692, 5.795, 0.909], [3.953, 5.174, 3.292], [9.227, 1.899, 7.975], [4.516, 9.323, 5.419], [4.581, 1.792, 0.797], [0.112, 1.384, 3.684], [11.02, 6.965, 5.881], [5.222, 2.072, 5.534], [8.079, 6.609, 10.21], [2.03, 11.139, 4.941], [8.98, 5.035, 1.383], [0.664, 8.063, 8.089], [10.584, 4.558, 4.225], [9.754, 3.842, 10.349], [6.363, 3.41, 3.028], [7.831, 1.199, 2.593], [3.394, 6.854, 7.57], [1.158, 5.928, 2.716], [6.806, 10.876, 4.283], [7.511, 8.27, 2.053], [4.53, 4.553, 0.712], [7.714, 9.223, 10.535], [2.557, 7.186, 4.734], [4.781, 1.138, 3.247], [9.314, 10.335, 1.18], [1.796, 5.102, 5.927], [2.275, 3.998, 9.68], [0.897, 9.033, 3.693], [0.814, 9.984, 1.203], [7.026, 3.26, 10.887], [9.77, 0.408, 5.757], [2.769, 7.333, 10.112], [8.128, 6.011, 6.391], [2.71, 1.395, 10.155], [4.964, 2.917, 9.379], [0.394, 1.782, 0.461], [6.096, 7.578, 7.431], [0.922, 2.485, 6.367], [7.108, 10.512, 6.959], [10.288, 4.42, 7.086], [4.433, 9.298, 8.584], [7.741, 2.11, 5.405], [10.412, 7.421, 1.887], [2.027, 3.391, 3.679], [5.518, 0.374, 9.958], [2.179, 3.442, 0.891], [5.809, 4.348, 6.886], [9.457, 10.012, 8.589], [6.249, 6.244, 3.432], [2.29, 0.912, 1.838], [0.595, 10.98, 7.208], [2.102, 8.955, 6.369], [11.082, 3.78, 1.749], [8.046, 4.504, 8.696], [3.982, 0.849, 7.725], [6.672, 1.833, 7.965], [0.266, 3.038, 8.912], [5.522, 5.89, 9.172], [9.058, 6.362, 3.847], [1.928, 10.237, 9.5], [1.101, 5.775, 8.213], [8.041, 0.942, 10.28], [10.939, 11.092, 10.185]], "Ta": [[6.405, 1.712, 3.988], [6.17, 9.062, 6.19], [10.729, 9.172, 2.378], [6.787, 5.595, 7.73], [0.64, 3.635, 10.815], [4.934, 2.49, 7.308], [7.759, 10.518, 2.668], [8.097, 4.74, 10.872], [0.207, 9.878, 8.618], [7.03, 7.699, 0.234], [8.234, 0.949, 6.761], [0.952, 6.989, 9.828], [4.356, 11.155, 1.769], [10.384, 5.523, 2.523], [9.003, 10.604, 10.425], [0.454, 0.897, 5.568], [2.276, 5.291, 4.022], [5.584, 4.928, 2.309], [1.512, 3.919, 7.655], [2.646, 9.383, 4.549], [1.757, 7.126, 6.614], [3.907, 11.002, 9.319], [1.509, 0.161, 0.049], [9.84, 5.595, 5.664], [3.804, 3.108, 10.917], [4.415, 7.452, 9.076], [1.126, 2.346, 2.412]]}}, "structure_relaxed_by_dft": {"cubic_cell_side_angstrom": 11.096, "positions_angstrom": {"Al": [[6.64, 1.675, 9.738], [7.701, 7.596, 3.562], [9.642, 3.388, 8.471]], "O": [[6.899, 8.233, 5.024], [5.96, 10.392, 1.516], [10.7, 8.367, 10.408], [3.296, 3.398, 7.287], [8.938, 9.244, 3.419], [3.451, 9.753, 2.983], [0.392, 5.54, 10.905], [3.423, 10.389, 0.181], [5.217, 7.976, 10.756], [6.67, 5.699, 0.796], [4.046, 5.374, 3.39], [9.325, 1.794, 7.871], [4.274, 9.338, 5.581], [4.533, 1.753, 0.82], [0.061, 1.474, 3.607], [10.834, 6.887, 5.884], [5.34, 2.154, 5.493], [7.74, 6.308, 9.816], [2.05, 0.149, 4.904], [8.949, 5.058, 1.317], [0.482, 8.005, 8.137], [10.287, 4.426, 4.216], [9.749, 3.721, 10.302], [6.408, 3.443, 3.103], [7.779, 1.235, 2.424], [3.258, 7.02, 7.486], [1.107, 5.915, 2.839], [6.826, 10.79, 4.114], [7.346, 8.226, 1.857], [4.562, 4.499, 0.803], [7.86, 8.898, 10.253], [2.411, 7.344, 4.811], [4.787, 1.114, 3.294], [9.29, 10.253, 1.132], [1.823, 5.18, 5.942], [2.345, 3.994, 9.631], [0.736, 9.157, 3.746], [0.8, 9.897, 1.167], [7.095, 2.983, 10.932], [9.892, 0.203, 5.719], [2.624, 7.378, 10.105], [7.971, 5.98, 6.494], [2.731, 1.371, 10.053], [5.07, 2.83, 9.356], [0.428, 1.757, 0.448], [6.026, 7.463, 7.607], [0.881, 2.742, 6.187], [7.052, 10.342, 6.946], [10.149, 4.428, 7.096], [4.5, 9.255, 8.43], [7.861, 1.876, 5.366], [10.406, 7.349, 1.857], [2.076, 3.479, 3.65], [5.572, 0.271, 9.955], [2.223, 3.412, 0.881], [5.819, 4.327, 7.027], [9.6, 10.044, 8.241], [6.502, 6.285, 3.322], [2.279, 0.888, 1.849], [0.892, 0.419, 7.289], [1.576, 9.134, 6.45], [11.061, 3.79, 1.734], [7.97, 4.187, 8.697], [4.067, 0.823, 7.666], [6.751, 1.709, 7.896], [0.34, 3.018, 8.834], [5.179, 5.762, 9.171], [9.041, 6.459, 3.866], [2.007, 10.064, 9.373], [1.073, 5.781, 8.22], [8.129, 0.641, 10.069], [11.015, 11.013, 9.944]], "Ta": [[6.473, 1.67, 3.959], [5.936, 8.952, 6.377], [10.61, 9.103, 2.347], [6.778, 5.572, 7.955], [0.687, 3.616, 10.736], [5.031, 2.496, 7.281], [7.644, 10.477, 2.425], [8.037, 4.538, 10.782], [0.456, 10.005, 8.203], [6.927, 7.563, 0.115], [8.33, 0.74, 6.759], [0.778, 7.067, 9.861], [4.227, 0.042, 1.815], [10.275, 5.478, 2.563], [9.171, 10.273, 10.198], [0.49, 1.072, 5.488], [2.333, 5.349, 4.069], [5.651, 4.974, 2.391], [1.569, 3.942, 7.606], [2.549, 9.42, 4.609], [1.545, 7.155, 6.656], [3.955, 10.932, 9.25], [1.533, 0.123, 0.005], [9.623, 5.534, 5.66], [3.86, 3.118, 10.846], [4.267, 7.404, 9.056], [1.158, 2.389, 2.384]]}}, "run_times": ["melt and quench on the learned potential PET-MAD-S 1.6 (with VASP's single points, to correct its pressure), 6 runs (101 to 102 atoms): 6,941 to 7,999 s each on 4 vCPUs (AMD EPYC).", "r²SCAN+rVV10 relaxation in VASP, 6 runs (101 to 102 atoms): 764 to 1,691 s each on 16 vCPUs (AMD EPYC, Intel Xeon).", "r²SCAN response to a field in VASP, 4 runs (101 to 102 atoms): 1,306 to 3,380 s each on 16 vCPUs (AMD EPYC, Intel Xeon).", "r²SCAN+rVV10 force constants in VASP, 4 runs (101 to 102 atoms): 680 to 914 s each on 16 vCPUs (AMD EPYC, Intel Xeon).", "r²SCAN+rVV10 elastic constants in VASP, 6 runs (101 to 102 atoms): 897 to 1,923 s each on 16 vCPUs (AMD EPYC, Intel Xeon).", "HSE06 levels in VASP, 4 runs (101 to 102 atoms): 359 to 439 s each on 16 vCPUs (AMD EPYC, Intel Xeon).", "r²SCAN optical spectrum in VASP, 4 runs (101 to 102 atoms): 506 to 879 s each on 16 vCPUs (AMD EPYC, Intel Xeon)."]}